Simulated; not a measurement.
{"formula": "RaSe2F10", "space_group": "C2/c", "property": "relaxed structure and formation energy", "method": {"name": "r²SCAN+rVV10", "program": "dft", "known_error": "On layered crystals in our tests, it missed measured formation enthalpies by 0.08 eV per atom and volumes by 1.9% on average; but in 131 F-rich crystals, r²SCAN+rVV10, mostly without a U, made every volume smaller than the measured one, by 6% on average."}, "notes": ["The values with spin–orbit coupling rest on a further run, with no atom moved. All the others leave it out.", "The hull is built from a list of measured and predicted phases of these elements, in the same method. Most of those were relaxed by a learned potential and then loosely by DFT, which in a few left the potential's cell as it was.", "A label such as F1 counts that element's sites, in the structure's order.", "The formation energy is relative to bcc Ra, trigonal Se and F₂ molecules.", "Our list of phases has no other structure of this formula, so none was compared.", "Nearly all the compounds of Ra from which the hull is built are copies of like elements' compounds, so a missing competing phase is likelier than usual.", "Radium has no stable isotope, so this crystal is radioactive.", "The gap of a halide in r²SCAN+rVV10 is typically 25 to 35% too narrow, by our tests."], "structure": {"cell": {"a": 16.484, "b": 4.784, "c": 10.347, "beta": 113.35}, "sites": [["Ra", "4e", 0, 0.0319, 0.25], ["Se", "8f", 0.1579, 0.4112, 0.5743], ["F", "8f", 0.0569, 0.2426, 0.5471], ["F", "8f", 0.0836, 0.4538, 0.8863], ["F", "8f", 0.1125, 0.3142, 0.1513], ["F", "8f", 0.173, 0.0898, 0.4832], ["F", "8f", 0.1959, 0.2294, 0.7392]], "relaxed_in": "r²SCAN+rVV10", "before_relaxation": {"source": "a guess, made by putting other elements into another crystal's structure, with its cell estimated from like compounds, by learned potentials and a fit to DFT's volumes", "space_group": "C2/c", "cell": {"a": 16.98, "b": 4.758, "c": 10.227, "beta": 113.32}, "sites": [["Ra", "4e", 0, 0.0349, 0.25], ["Se", "8f", 0.1593, 0.4277, 0.5757], ["F", "8f", 0.0606, 0.2614, 0.5523], ["F", "8f", 0.0819, 0.4525, 0.8788], ["F", "8f", 0.1137, 0.2887, 0.1493], ["F", "8f", 0.1728, 0.0986, 0.4855], ["F", "8f", 0.1971, 0.2557, 0.7448]]}}, "values": {"formation_energy_eV_per_atom": -2.413, "energy_above_hull_meV_per_atom": 0, "cohesive_energy_eV_per_atom": 3.64, "band_gap_eV": 5.29, "gap_is_direct": false, "least_direct_gap_eV": 5.42, "density_g_per_cm3": 5.09, "volume_Å3_per_atom": 14.41, "magnetic_order": "none", "formation_energy_with_spin_orbit_eV_per_atom": -2.409, "band_gap_with_spin_orbit_eV": 5.26, "least_direct_gap_with_spin_orbit_eV": 5.4, "dimensions_of_bonding": 2, "is_polar": false, "nearest_neighbours_Å": {"Se–F": 1.77, "Ra–F": 2.78}, "neighbours": {"Ra": "12 F at 2.78 to 3.01 Å [distorted RaF₁₂ anticuboctahedron; 2 more F at 3.51 Å]", "Se": "5 F at 1.77 to 1.95 Å", "F1 and F2": "1 Se at 1.77 to 1.95 Å and 2 Ra at 2.78 to 3.01 Å", "F3 and F4": "1 Se at 1.84 to 1.87 Å and 1 Ra at 2.79 to 2.93 Å", "F5": "1 Se at 1.79 Å"}, "lowest_mixture_of_other_formulas": [{"formula": "RaSeF6", "space_group": "R-3m", "share_of_atoms": 0.615, "formation_energy_eV_per_atom": -2.703, "structure_is_by_analogy": true}, {"formula": "SeF4", "space_group": "P2_12_12_1", "share_of_atoms": 0.385, "formation_energy_eV_per_atom": -1.834, "structure_is_from": "the Materials Project"}], "energy_above_that_mixture_meV_per_atom": -44}, "notes_on_the_results": {"notes": ["DFT reaches this structure both by itself and after a learned potential has taken the relaxation's first steps. No distortion of lower symmetry was looked for, except any that an order of spins or orbitals brings, so the crystal may be unstable against one.", "Through its 12 F, Ra shares faces with 2 Se, edges with 4 Ra, and corners with 6 Se. Through its 5 F, Se shares a face with 1 Ra, and corners with 3 Ra.", "The strongest bonds, judged by their lengths, form layers, and the shortest contact between those is Se–F at 2.86 Å.", "The relaxed crystal is itself among the listed phases, one built by analogy with a form of BaTe₂F₁₀.", "No moments survive from a start with parallel spins.", "The band gap is indirect, from Γ to a point near k = (1, 0.25, 0). The least direct gap lies at a point near k = (1, 0, −0.22). Here k is in the reciprocal axes of the conventional cell."]}, "run_times": {"relaxation_and_ground_state": ["The learned potential PET-MAD, first guess at the structure, which DFT may not use (26 atoms): 20 s on 4 vCPUs (AMD EPYC).", "r²SCAN+rVV10 single point, 2 runs (26 atoms, 30 k-points, spin-polarised): 31 to 55 s each on 16 vCPUs (Intel Xeon).", "r²SCAN+rVV10 single point (26 atoms, 20 k-points): 71 s on 4 vCPUs (Intel Xeon).", "r²SCAN+rVV10 relaxation, 4 runs (26 atoms): from 48 s (108 k-points, 2 steps) to 3.6 min (30 k-points, 17 steps) on 16 vCPUs (Intel Xeon), summing to 6.6 min.", "r²SCAN+rVV10 single point with band energies, 3 runs (26 atoms, 30 k-points): from 24 s (bands at 15 k-points) to 40 s (bands at 64 k-points) on 16 vCPUs (Intel Xeon), summing to 96 s.", "r²SCAN+rVV10+SOC single point with band energies (26 atoms, 20 k-points, bands at 13 k-points): 2.9 min on 16 vCPUs (Intel Xeon).", "Together these used 3.4 vCPU-hours."]}}